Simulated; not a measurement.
{"formula": "TbPO4", "space_group": "I4_1/amd", "property": "the optical frequencies, with the atoms that move in each", "method": {"name": "lattice dynamics at Γ, starting from the crystal as relaxed in BLYP", "program": "our DFT code", "run_in": "BLYP", "as_run": ["Our DFT code calculated the vibrations at Γ by perturbation theory in BLYP, for the relaxed crystal."], "in_general": "The harmonic frequencies at the zone centre of the primitive cell are calculated in the ground state's own method and magnetic order, for a metal or an insulator. They leave out the longitudinal shift, anharmonicity and the rest of the zone, so they can't show that a crystal is stable. Against 15 or more crystals' measurements, r²SCAN's and HSE06's highest frequency was typically 2 or 3% off, more if soft. Our DFT code gives the force constants, or VASP the forces on displaced atoms, from which our own scripts take them. The scripts impose the crystal's symmetry and the acoustic sum rule, and find the modes.", "caveats": ["Our PAW files hold the 4f electrons of Tb in the core, as those of a trivalent ion, so its 4f moments and levels are left out unless a method treats that shell by name."]}, "notes": ["Our DFT code calculated the vibrations at Γ by perturbation theory in BLYP, for the relaxed crystal."], "values": {"lowest_optical_vibration_at_Γ_in_cm⁻¹": 126, "highest_vibration_at_Γ_without_the_longitudinal_shift_in_cm⁻¹": 984}, "structure": {"origin_choice": 2, "cell": {"a": 7.057, "c": 6.141}, "sites": [["Tb", "4a", 0, 0.75, 0.125], ["P", "4b", 0, 0.25, 0.375], ["O", "16h", 0, 0.0773, 0.2162]], "relaxed_in": "BLYP", "starting_structure": "a measured one from the Crystallography Open Database"}, "notes_on_the_results": {"notes": ["Optical vibrations at Γ in cm⁻¹, each with the element that has the largest share of its kinetic energy: 126 (×2, 80% Tb), 128 (100% O), 134 (94% Tb), 178 (×2, 46% O), 179 (×2, 74% O), 220 (100% O), 250 (54% O), 267 (×2, 77% O), 284 (67% O), 311 (×2, 97% O), 315 (100% O), 396 (100% O), 464 (100% O), 494 (×2, 74% O), 527 (100% O), 547 (×2, 80% O), 599 (67% O), 620 (71% O), 916 (100% O), 917 (×2, 57% O), 929 (100% O), 945 (×2, 57% O), 984 (59% O), 984 (54% O). In a polar crystal these are the transverse frequencies.", "Each element's frequency in cm⁻¹, if one of its atoms moved in every primitive cell, all in step, with the other atoms held, as a root mean square over sites and directions: Tb 143, P 692 and O 556. The root mean square of all the frequencies at Γ, with the three acoustic ones as zero, is 538 cm⁻¹."]}, "run_times": {"this_calculation": ["Our DFT code, BLYP DFPT Γ-point phonons with their ground state (12 atoms, 4×4×4 k-mesh): 84 s on 4 vCPUs (AMD EPYC)."]}}